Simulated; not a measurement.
{"formula": "Tc2Br3F3", "space_group": "P2/c", "property": "band gap", "method": {"name": "HSE06, without phonons or spin–orbit coupling", "program": "dft", "known_error": "In our one test on a magnet of a 4d or 5d metal HSE06's gap was about 2 eV wider than the measured one, and in 44 magnetic insulators of 3d metals it missed by 0.7 eV on average."}, "notes": ["HSE06's band edges were sought on its k-mesh, at points where the ground state's bands lie at or near their edges, and where its own levels pointed to a narrower gap. So a place that symmetry doesn't fix is usually taken from those bands, and is only rough.", "An atomic sphere holds only a third to three quarters of a 4d or 5d ion's spin.", "Coordinates of k are in the reciprocal axes of the conventional cell.", "The remaining notes are on the crystal's structure and ground state.", "r²SCAN+rVV10 can choose the wrong magnetic order, or give one to a crystal that really has none."], "caution": "The crystal's structure or ground state is in some doubt; see the notes after the results.", "structure": {"cell": {"a": 4.548, "b": 7.898, "c": 10.865, "beta": 112.04}, "sites": [["Tc", "4g", 0.4145, 0.0873, 0.3301], ["Br", "2e", 0, 0.8507, 0.25], ["Br", "4g", 0.3298, 0.3426, 0.0637], ["F", "2e", 0, 0.2202, 0.25], ["F", "4g", 0.2984, 0.063, 0.5443]], "relaxed_in": "r²SCAN+rVV10", "starting_structure": "a calculated one from the Alexandria database"}, "values": {"band_gap_eV": 2.49, "gap_type": "indirect", "valence_top_at": "near k = (0.4, 0.1, −0.4)", "conduction_bottom_at": "near k = (0.25, 0.17, 0.25)", "least_direct_gap_eV": 2.54, "least_direct_gap_at": "near k = (0.2, 0.2, −0.2)", "sizes_of_the_largest_moments_within_atomic_spheres_μB": {"Tc": 0.99}}, "ground_state": {"method": "r²SCAN+rVV10", "program": "dft", "energy_above_hull_meV_per_atom": 64, "band_gap_eV": 1.49, "magnetic_order": "antiferromagnetic"}, "notes_on_the_results": {"notes": ["The remaining notes are on the crystal's structure and ground state.", "The crystal's relaxation began in space group P-1 with 16 atoms in the primitive cell, and ended within 0.03 Å of the higher symmetry of space group P2/c.", "Started from a learned potential's guess instead, DFT relaxes the crystal into another form, with space group P-1 and 21.83 Å³ per atom, which is 8 meV per atom lower, and which the energy above the hull doesn't count."]}, "run_times": {"this_property": ["HSE06 single point with band energies (16 atoms, 20 k-points, bands at 14 k-points, spin-polarised): 70 s on 16 vCPUs (Intel Xeon)."]}}